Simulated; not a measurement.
{"formula": "BaAgP", "space_group": "P6_3/mmc", "property": "electric field gradients and quadrupole couplings", "method": {"name": "r²SCAN+rVV10", "program": "dft", "known_error": "In our tests on 74 crystals, 83 quadrupole couplings of various elements lay typically 10% from the measured ones, and within 25% four times in five, though small ones can be far off."}, "notes": ["The gradients are for atoms at rest. Vzz is the tensor's principal value of largest size. A coupling is the size of eQVzz/h, for the isotope's tabulated quadrupole moment Q (Stone, IAEA, INDC(NDS)-0833, 2021)."], "caution": "The crystal's structure or ground state is in some doubt; see the notes after the results.", "structure": {"cell": {"a": 4.483, "c": 8.865}, "sites": [["Ba", "2a", 0, 0, 0], ["Ag", "2c", "1/3", "2/3", 0.25], ["P", "2d", "1/3", "2/3", 0.75]], "relaxed_in": "r²SCAN+rVV10", "starting_structure": "a measured one from the Crystallography Open Database"}, "values": {"sites": {"Ba": {"Vzz_1e21_V_per_m2": -3.39, "asymmetry": 0.0, "Vzz_axis": "along c", "isotope": "137Ba", "quadrupole_coupling_size_MHz": 19.4, "highest_NQR_line_MHz": 9.68}, "Ag": {"Vzz_1e21_V_per_m2": 23.5, "asymmetry": 0.0}, "P": {"Vzz_1e21_V_per_m2": -4.47, "asymmetry": 0.0}}}, "ground_state": {"method": "r²SCAN+rVV10", "program": "dft", "energy_above_hull_meV_per_atom": 0, "magnetic_order": "none"}, "notes_on_the_results": {"notes": ["The remaining notes are on the crystal's structure and ground state.", "In r²SCAN+rVV10, a gap as narrow as this crystal's is often half the real one, or less."]}, "run_times": {"this_property": ["r²SCAN+rVV10 single point with electric field gradients (6 atoms, 405 k-points): 5 s on 4 vCPUs (AMD EPYC)."]}}